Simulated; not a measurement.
{"material": "amorphous Si₇₂Y₂₈ oxynitride with 67% N", "family": "silicate glasses and oxynitrides", "design": {"base": "Si", "second": "Y", "second_percent": 28, "third": null, "third_percent": 0, "fourth": null, "fourth_percent": 0, "nitrogen": 67}, "nominal_atomic_percent": {"N": 39.0, "O": 19.21, "Si": 30.08, "Y": 11.7}, "method": "One cell of this glass, which learned potentials quenched from the melt and DFT then relaxed. One cell's values scatter about the glass's. Springs kept the hot anions from pairing. So fast a quench leaves more disorder than a real glass has, and the composition may really crystallise or unmix. VASP then calculated the cells in r²SCAN+rVV10 at one k-point, without spin. A cell counts as relaxed if no force is over 0.15 eV/Å. A learned potential proposes how the ions follow a strain or a field, and directions in which it slides are pinned. That can leave one cell's modulus a fifth too high. The moduli are Voigt's averages, an upper bound. Neighbours are counted within 1.32 times the cation's usual distance to its three nearest anions, and their means are over the cations. The mean bond length averages each kind of bond's median. The formation energy is from the elements' crystals and molecules, whose runs had their own cutoff and k-meshes, with no correction. The electrons' responses are plain r²SCAN's. The spectrum is of independent electrons on a finer mesh, with the empty bands raised by HSE06's shift. Tauc's line is fitted where α is 30,000 to 200,000 per cm, and no gap is given where it ends well below the cells' lowest transitions. The index is at 633 nm, from ε∞ in a finite field, with that spectrum's dispersion.", "check_against_measurements": {"summary": "Against measurements on dense films and bulk glasses of oxides and oxynitrides, this method's mean error, and its root-mean-square error in a change, were: density 1% low and 5% (45 cases); Young's modulus 18% low and 21% (29 cases); index 1% high and 3% (34 cases); dielectric constant κ 3% low and 37% (76 cases); Tauc gap 13% low and 23% (31 cases, and 1 with no value). Over amorphous materials of all sorts, they were 1% high and 2% for 50 bond lengths, and 1% high and 13% for 53 coordination numbers. No formation energy or thermal conductivity was compared.", "properties": {"density": {"bar": "met", "least_change_taken_as_resolved": "12%"}, "Young's modulus": {"bar": "missed, with an error in a change of 21% (23% among films), against a bar of 11% and 64% for predicting no change", "least_change_taken_as_resolved": "26%"}, "refractive index": {"bar": "missed, with an error in a change of 4.1% among films, against a bar of 3.5% and 19% for predicting no change", "least_change_taken_as_resolved": "7%"}, "dielectric constant κ": {"bar": "missed, with an error in a change of 37% (45% among films), against a bar of 15% and 90% for predicting no change", "least_change_taken_as_resolved": "45%"}, "Tauc gap": {"bar": "missed, with an error in a change of 23%, against a bar of 9% and 39% for predicting no change", "least_change_taken_as_resolved": "26%"}, "mean bond length": {"bar": "missed, with an error in a change of 2.7% among films, against a bar of 2% and 22% for predicting no change", "least_change_taken_as_resolved": "4%"}, "mean coordination number": {"bar": "missed, with an error in a change of 13% (15% among films), against a bar of 10% and 69% for predicting no change", "least_change_taken_as_resolved": "17%"}}}, "atoms_in_the_cell": {"N": 40, "O": 20, "Si": 31, "Y": 12}, "density_g_per_cm3": 3.777, "youngs_modulus_gpa": 167.416, "mean_coordination": 4.698, "mean_bond_length_angstrom": 1.982, "formation_energy_ev_per_atom": -1.928, "static_dielectric_constant": 13.715, "refractive_index": 2.042, "tauc_gap_ev": 4.291, "bulk_modulus_gpa": 128.745, "shear_modulus_gpa": 65.23, "electronic_dielectric_constant": 4.034, "hse06_gap_between_levels_at_gamma_ev": 4.008, "failures": [], "structure_from_the_learned_potential": {"cubic_cell_side_angstrom": 10.749, "positions_angstrom": {"N": [[2.763, 7.846, 7.748], [4.269, 10.148, 8.627], [1.253, 5.268, 6.349], [10.646, 7.819, 8.603], [8.816, 8.093, 3.512], [9.602, 2.635, 0.965], [4.265, 0.969, 5.402], [4.221, 6.08, 5.984], [4.897, 4.408, 3.629], [10.062, 5.164, 1.584], [5.534, 7.815, 7.71], [8.035, 0.342, 2.044], [2.549, 10.348, 3.961], [4.288, 5.905, 0.892], [10.01, 7.427, 5.868], [0.034, 9.799, 4.591], [9.152, 7.704, 0.723], [10.029, 0.837, 7.503], [1.852, 6.64, 10.084], [8.481, 3.085, 7.457], [6.876, 1.255, 6.123], [0.344, 0.811, 1.856], [5.028, 1.889, 8.346], [1.718, 9.5, 9.739], [0.735, 8.321, 2.439], [6.46, 7.534, 1.912], [4.837, 1.118, 2.52], [6.676, 5.306, 7.923], [4.788, 3.611, 6.444], [8.991, 0.389, 10.439], [3.227, 0.816, 0.052], [1.866, 7.578, 4.957], [8.113, 7.842, 7.845], [6.024, 0.787, 10.694], [9.539, 5.429, 7.644], [7.207, 4.39, 1.634], [8.466, 4.326, 9.99], [0.758, 3.796, 8.92], [4.103, 5.095, 8.948], [6.835, 5.997, 4.22]], "O": [[1.835, 5.157, 3.176], [1.68, 3.197, 0.829], [4.248, 7.777, 9.963], [6.431, 8.829, 4.359], [7.005, 10.556, 8.392], [1.854, 1.195, 8.605], [9.267, 2.026, 5.133], [7.165, 9.222, 10.666], [7.338, 3.298, 4.012], [3.995, 8.969, 5.808], [0.205, 3.2, 3.123], [6.89, 6.77, 10.083], [2.624, 2.309, 3.606], [3.838, 8.663, 1.621], [10.363, 5.495, 4.294], [4.55, 3.009, 0.47], [4.384, 7.026, 3.481], [1.895, 10.492, 6.61], [1.327, 2.213, 6.141], [8.519, 9.755, 5.89]], "Si": [[0.582, 6.475, 5.34], [0.459, 2.508, 1.598], [4.683, 7.343, 1.878], [5.048, 5.911, 4.451], [4.661, 1.342, 0.82], [8.755, 4.157, 0.991], [5.642, 0.467, 9.012], [8.576, 1.592, 6.574], [3.177, 7.519, 6.127], [4.232, 8.44, 8.502], [3.652, 1.035, 3.698], [7.452, 7.762, 0.551], [1.331, 8.943, 3.96], [0.394, 4.71, 7.638], [6.787, 7.022, 8.406], [7.126, 7.658, 3.51], [6.569, 4.481, 3.191], [0.275, 4.857, 2.918], [9.482, 8.845, 4.99], [9.587, 7.172, 7.474], [7.442, 10.744, 0.445], [3.523, 6.315, 10.125], [5.348, 1.998, 6.678], [9.456, 0.891, 1.265], [9.865, 8.005, 2.19], [2.809, 10.72, 9.383], [1.546, 7.977, 8.985], [4.917, 5.029, 7.386], [8.176, 4.499, 8.315], [3.186, 10.371, 5.619], [0.98, 1.01, 7.19]], "Y": [[9.126, 9.726, 8.723], [3.373, 4.157, 2.029], [10.502, 6.087, 10.304], [5.993, 4.598, 10.455], [0.453, 1.183, 4.241], [2.861, 3.793, 5.323], [2.953, 2.978, 9.491], [9.753, 2.346, 9.347], [6.836, 1.096, 3.791], [2.096, 9.746, 1.193], [8.642, 4.313, 5.372], [6.452, 9.442, 6.442]]}}, "structure_relaxed_by_dft": {"cubic_cell_side_angstrom": 10.74, "positions_angstrom": {"N": [[2.753, 7.848, 7.741], [4.262, 10.149, 8.616], [1.235, 5.252, 6.315], [10.636, 7.8, 8.59], [8.81, 8.095, 3.506], [9.588, 2.636, 0.977], [4.274, 0.973, 5.388], [4.21, 6.074, 5.983], [4.881, 4.391, 3.65], [10.046, 5.164, 1.575], [5.519, 7.8, 7.707], [8.027, 0.338, 2.057], [2.556, 10.341, 3.958], [4.284, 5.912, 0.897], [10.013, 7.443, 5.857], [0.042, 9.8, 4.587], [9.152, 7.712, 0.708], [10.022, 0.823, 7.504], [1.846, 6.645, 10.086], [8.499, 3.065, 7.448], [6.871, 1.26, 6.135], [0.352, 0.818, 1.857], [5.04, 1.897, 8.352], [1.702, 9.502, 9.724], [0.737, 8.318, 2.435], [6.46, 7.526, 1.91], [4.834, 1.119, 2.514], [6.658, 5.289, 7.932], [4.766, 3.61, 6.453], [8.982, 0.397, 10.441], [3.219, 0.818, 0.055], [1.868, 7.573, 4.949], [8.097, 7.836, 7.821], [6.017, 0.787, 10.689], [9.518, 5.424, 7.626], [7.188, 4.394, 1.633], [8.46, 4.316, 9.978], [0.758, 3.815, 8.912], [4.094, 5.1, 8.954], [6.833, 5.98, 4.219]], "O": [[1.836, 5.163, 3.17], [1.681, 3.211, 0.818], [4.238, 7.781, 9.954], [6.427, 8.815, 4.365], [7.005, 10.542, 8.393], [1.855, 1.207, 8.598], [9.272, 1.996, 5.128], [7.158, 9.221, 10.656], [7.318, 3.258, 3.995], [4.0, 8.959, 5.802], [0.199, 3.213, 3.123], [6.892, 6.769, 10.073], [2.611, 2.304, 3.589], [3.841, 8.669, 1.63], [10.341, 5.51, 4.272], [4.549, 3.011, 0.473], [4.386, 7.015, 3.479], [1.911, 10.491, 6.608], [1.325, 2.22, 6.146], [8.507, 9.776, 5.873]], "Si": [[0.577, 6.477, 5.321], [0.461, 2.517, 1.596], [4.686, 7.34, 1.878], [5.049, 5.904, 4.454], [4.654, 1.345, 0.82], [8.737, 4.157, 0.994], [5.642, 0.466, 9.011], [8.578, 1.559, 6.576], [3.169, 7.516, 6.122], [4.222, 8.441, 8.491], [3.647, 1.034, 3.688], [7.453, 7.763, 0.553], [1.333, 8.937, 3.956], [0.381, 4.695, 7.606], [6.781, 7.009, 8.396], [7.125, 7.641, 3.51], [6.549, 4.459, 3.192], [0.273, 4.871, 2.903], [9.476, 8.854, 4.982], [9.573, 7.165, 7.451], [7.433, 0.0, 0.458], [3.515, 6.319, 10.128], [5.349, 2.004, 6.681], [9.446, 0.894, 1.283], [9.857, 8.013, 2.182], [2.8, 10.719, 9.375], [1.538, 7.971, 8.979], [4.902, 5.036, 7.388], [8.166, 4.483, 8.298], [3.2, 10.367, 5.615], [0.978, 1.004, 7.188]], "Y": [[9.128, 9.694, 8.762], [3.376, 4.154, 2.028], [10.496, 6.051, 10.272], [5.992, 4.597, 10.441], [0.47, 1.185, 4.233], [2.865, 3.802, 5.301], [2.951, 2.993, 9.48], [9.76, 2.343, 9.346], [6.808, 1.021, 3.815], [2.095, 9.74, 1.195], [8.666, 4.241, 5.326], [6.457, 9.423, 6.454]]}}, "run_times": ["melt and quench on the learned potential PET-MAD-S 1.6 (with VASP's single points, to correct its pressure), 6 runs (100 to 103 atoms): 7,039 to 7,428 s each on 4 vCPUs (AMD EPYC).", "r²SCAN+rVV10 relaxation in VASP, 6 runs (100 to 103 atoms): 203 to 508 s each on 16 vCPUs (AMD EPYC, Intel Xeon).", "r²SCAN response to a field in VASP, 4 runs (100 to 103 atoms): 694 to 985 s each on 16 vCPUs (Intel Xeon).", "r²SCAN+rVV10 force constants in VASP, 4 runs (100 to 103 atoms): 513 to 642 s each on 16 vCPUs (AMD EPYC, Intel Xeon).", "r²SCAN+rVV10 elastic constants in VASP, 6 runs (100 to 103 atoms): 591 to 2,945 s each on 16 vCPUs (AMD EPYC, Intel Xeon).", "HSE06 levels in VASP, 4 runs (100 to 103 atoms): 147 to 211 s each on 16 vCPUs (AMD EPYC).", "r²SCAN optical spectrum in VASP, 4 runs (100 to 103 atoms): 528 to 714 s each on 16 vCPUs (AMD EPYC, Intel Xeon)."]}